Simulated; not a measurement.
{"formula": "FeRhP6", "space_group": "C2/m", "property": "magnetic ground state among collinear orders", "method": {"name": "r²SCAN", "program": "dft", "known_error": "On metals of V to Ni other than oxides and halides in our tests, it told rightly whether a magnet has a net moment or is an antiferromagnet in 82 of 96, made strong magnets' net moments 14% too large on average, and gave moments to 13 of 22 that have no magnetic order. Its competing phases and elements may have used any of our builds. Put on one zero, their energies agreed within 0.13 meV per atom in nine of ten, but about one magnetic run in fifty ended in another state."}, "notes": ["The moments are spins alone, and a site's is that within a sphere whose radius is about 0.4 of its atom's shortest bond.", "r²SCAN puts the magnetic metals Cr, Fe and Co too low in energy beside many of their compounds, so one that has been made can seem unstable, most of all where that element is among its competing phases.", "Plain r²SCAN's moments in the antiferromagnetic metals that we tested were about right where the measured ones are large, but 1 to 2 μB too high where those are about 2 μB or less. Plain r²SCAN also gives moments, small or large, to many metals that have no magnetic order."], "caution": "Some of these results are doubtful; see the notes after them.", "values": {"magnetic_order": "antiferromagnetic", "kind_of_order_is_decided_in_this_method": true, "net_moment_μB_per_formula_unit": 0.0, "site_moments_μB": {"Fe": [0.8, -0.8]}, "list_of_orders": [{"order": "the ground state's order (spins opposed in all of the Fe–Fe pairs at 3.95 Å, none at 5.56 Å and none at 5.59 Å)", "energy_meV_per_magnetic_atom": -4.4}, {"order": "parallel spins", "energy_meV_per_magnetic_atom": 0}, {"order": "spins opposed in none of the Fe–Fe pairs at 3.95 Å, none at 5.56 Å and all at 5.59 Å", "energy_meV_per_magnetic_atom": 7.9}, {"order": "spins opposed in all of the Fe–Fe pairs at 3.95 Å, all at 5.56 Å and all at 5.59 Å", "energy_meV_per_magnetic_atom": 9.4}]}, "structure": {"cell": {"a": 11.128, "b": 7.9, "c": 7.885, "beta": 134.78}, "sites": [["Fe", "4e", 0.25, 0.25, 0], ["Rh", "4f", 0.25, 0.25, 0.5], ["P", "4i", 0.138, 0, 0.2807], ["P", "4i", 0.1458, 0, 0.9971], ["P", "8j", 0.0078, 0.3543, 0.6502], ["P", "8j", 0.1463, 0.3579, 0.1383]], "relaxed_in": "r²SCAN", "starting_structure": "a calculated one from the Alexandria database"}, "ground_state": {"method": "r²SCAN", "program": "dft", "energy_above_hull_meV_per_atom": 44}, "notes_on_the_results": {"notes": ["By their coarse meshes of k-points, the list's energies can be several meV off.", "Spins are opposed in all of the Fe–Fe pairs at 3.95 Å and in none at 5.56 Å. The spins form alternating (010) layers, 3.9 Å apart.", "This is the lowest state found from 16 collinear starts. The list's distances and energies, per Fe, are from rougher runs with fewer k-points, on the structure relaxed from parallel spins. With the two compared states relaxed and with the full k-points, this state lies 4.5 meV per Fe below parallel spins. The list leaves out further states, from +9.7 up.", "The ground state's bands, in r²SCAN, touch or overlap only slightly, and that functional can close a real gap."]}}